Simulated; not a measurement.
{"formula": "TaCo3", "space_group": "Pm-3m", "property": "surface energy and work function", "of": {"face": "(1 0 0)", "terminations": ["TaCo, with 2 Co at 1.81 Å beneath it as cut", "2 Co, with TaCo at 1.81 Å beneath it as cut"]}, "method": {"name": "r²SCAN on a slab", "program": "dft", "known_error": "In our r²SCAN tests on four faces of Fe and Ni, work functions were 0.25 to 1.0 eV too low, and Fe's mean surface energy matched measurement; other magnets' are untested."}, "notes": ["The slab was started in the crystal's magnetic order, and no other was tried at the face.", "The surface stress is rough: in our test on one face of a metal, it went from 0.8 to 1.9 N/m with the mesh and the thickness.", "The moments are sizes, for each element's outermost atoms, however deep those lie. Each is within a sphere whose radius is about 0.4 of its atom's shortest bond, so a change in that bond at the face changes the value by that alone.", "The cut breaks 30.5 Co–Co (2.56 Å) and 30.5 Ta–Co (2.56 Å) bonds per nm², for the two new faces together.", "The slab's two sides differ, so its energy and stress are their means, and any pair of numbers is in the order of the terminations.", "The slab is bare and stoichiometric. A learned potential (PET-OMat) chose its cut and starting positions, from which r²SCAN relaxed it, with its middle held. A reconstruction may have been missed, and no other thickness was tried.", "The values leave out spin–orbit coupling.", "The remaining notes are on the crystal's structure and ground state.", "A real form can lie above another if it is made at high pressure or temperature. DFT can also misrank two forms, as r²SCAN puts rutile above anatase, and hcp Co above bcc.", "r²SCAN puts the magnetic metals Cr, Fe and Co too low in energy beside many of their compounds, so one that has been made can seem unstable, most of all where that element is among its competing phases.", "r²SCAN can give a metal moments that are too large, or that the real one lacks, and can choose the wrong order."], "caution": "The crystal's structure or ground state is in some doubt; see the notes after the results.", "values": {"mean_surface_energy_J_per_m2": 2.73, "work_function_eV": [4.49, 4.3], "mean_tensile_surface_stress_averaged_over_directions_N_per_m": 2.1, "outer_atoms_move_out_from_slab_middle_A": [{"Ta": 0.01, "Co": -0.21}, {"Co": 0.03}], "moment_within_spheres_of_topmost_atoms_μB": [{"Co": 1.32}, {"Co": 1.81}], "their_moment_within_spheres_in_the_crystal_μB": [{"Co": 0.84}, {"Co": 0.84}]}, "structure": {"cell": {"a": 3.619}, "sites": [["Ta", "1a", 0, 0, 0], ["Co", "3c", 0, 0.5, 0.5]], "relaxed_in": "r²SCAN", "starting_structure": "a measured one from the Crystallography Open Database", "slab": {"atoms": 12, "thickness_A": 10.9, "surface_cell": {"a": 3.62, "b": 3.62, "gamma": 90.0}}}, "ground_state": {"method": "r²SCAN", "program": "dft", "energy_above_hull_meV_per_atom": 28, "magnetic_order": "ferromagnetic"}, "notes_on_the_results": {"notes": ["The remaining notes are on the crystal's structure and ground state.", "Another structure of this formula, a measured one (COD 1538487) in space group R-3m, lies 7 meV per atom below the crystal."]}, "run_times": {"this_property": ["The learned potential PET-OMat, first guess at the structure, which DFT may not use (4 atoms): 10 s on 4 vCPUs (AMD EPYC).", "The learned potential PET-OMat, screening and relaxations of candidate slabs, 3 runs (at most 96 atoms): from 22 s (1 face) to 77 s (8 faces) on 16 vCPUs (AMD EPYC), summing to 2.1 min.", "r²SCAN relaxation in a fixed cell, 4 runs (spin-polarised, cell with vacuum): from 21 s (20 atoms, 64 k-points, 6 steps) to 97 s (32 atoms, 40 k-points, 7 steps) on 16 vCPUs (AMD EPYC), summing to 3.0 min.", "r²SCAN single point, 5 runs (spin-polarised): from 16 s (20 atoms, 121 k-points, cell with vacuum) to 2.0 min (32 atoms, 88 k-points, cell with vacuum) on 16 vCPUs (AMD EPYC), summing to 3.8 min.", "r²SCAN single point, 3 runs (4 atoms, spin-polarised): from 17 s (4,050 k-points) to 48 s (4,290 k-points) on 4 vCPUs (AMD EPYC), summing to 1.8 min.", "Together these used 2.5 vCPU-hours.", "These runs were for 4 cuts of its faces together."]}}